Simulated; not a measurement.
{"formula": "ZnC2O4", "space_group": "P2_1/c", "property": "electronic permittivity and Born charges", "method": {"name": "HSE06 perturbation theory, with the ions held, on the structure from r²SCAN", "program": "dft", "known_error": "In our tests of HSE06 on 19 crystals without moments, the electronic permittivity was typically 2% from the measured one, and at worst 35% too low."}, "notes": ["The indices and the reflectance, at normal incidence, hold well below the gap and above the vibrations, and the polarisability is by Clausius and Mossotti's relation. A single permittivity is a mean over directions, and the single index and the reflectance follow from the mean electronic permittivity. The principal indices are listed lowest first, and the birefringence is their spread.", "Tensors have x along a and y in the plane of a and b, and a Born tensor is that of the atom at its site's listed position, with a row for each direction of the field. An element's sites are numbered in the structure's order.", "The structure's stability wasn't tested in HSE06.", "The remaining notes are on the crystal's structure and ground state.", "The gap in r²SCAN is typically 20 to 30% too narrow, by our tests."], "structure": {"cell": {"a": 5.331, "b": 5.118, "c": 6.132, "beta": 119.68}, "sites": [["Zn", "2a", 0, 0, 0], ["C", "4e", 0.4554, 0.1182, 0.9101], ["O", "4e", 0.2015, 0.2029, 0.8223], ["O", "4e", 0.3574, 0.7099, 0.6351]], "relaxed_in": "r²SCAN", "starting_structure": "a calculated one from the Materials Project"}, "values": {"electronic_permittivity": 2.86, "refractive_index": 1.69, "principal_refractive_indices": [1.607, 1.618, 1.84], "birefringence": 0.233, "reflectance_below_the_gap": 0.066, "electronic_polarisability_Å3_per_formula_unit": 6.64, "electronic_permittivity_tensor": [[3.38, 0, 0.03], [0, 2.62, 0], [0.03, 0, 2.58]], "born_charges_e": [{"site": "Zn", "mean": 2.44, "tensor": [[3.07, 0.2, 0.24], [0.1, 2.1, 0.34], [0.08, 0.27, 2.16]]}, {"site": "C", "mean": 1.69, "tensor": [[2.93, 0.04, 0.02], [-0.09, 1.11, -0.13], [0.11, -0.15, 1.01]]}, {"site": "O1", "mean": -1.48, "tensor": [[-2.21, 0.37, -0.43], [0.14, -1.09, 0.47], [-0.18, 0.49, -1.15]]}, {"site": "O2", "mean": -1.42, "tensor": [[-2.26, 0.46, 0.29], [0.13, -1.07, -0.3], [0.03, -0.28, -0.94]]}]}, "ground_state": {"method": "r²SCAN", "program": "dft", "energy_above_hull_meV_per_atom": 81, "magnetic_order": "none"}, "run_times": {"this_property": ["HSE06 single point (14 atoms, 3×3×3 k-mesh): 7 s on 16 vCPUs (AMD EPYC).", "HSE06 DFPT permittivity and Born charges with their ground state (14 atoms, 3×3×3 k-mesh): 2.2 min on 16 vCPUs (AMD EPYC).", "Together these used 38 vCPU-minutes."]}}